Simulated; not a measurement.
{"formula": "W6Fe6C", "space_group": "Fd-3m", "property": "surface energy and work function", "of": {"face": "(1 1 0)", "terminations": ["half a plane of Fe, with 2 W at 0.25 Å beneath it as cut", "half a plane of Fe, with W2Fe3C at 1.27 Å beneath it as cut"]}, "method": {"name": "r²SCAN on a slab", "program": "dft", "known_error": "In our r²SCAN tests on four faces of Fe and Ni, work functions were 0.25 to 1.0 eV too low, and Fe's mean surface energy matched measurement; other magnets' are untested."}, "notes": ["The slab was started in the crystal's magnetic order, and no other was tried at the face.", "The surface stress is rough: in our test on one face of a metal, it went from 0.8 to 1.9 N/m with the mesh and the thickness.", "The moments are sizes, for each element's outermost atoms, however deep those lie. Each is within a sphere whose radius is about 0.4 of its atom's shortest bond, so a change in that bond at the face changes the value by that alone.", "The cut leaves half of one plane on each side, and a face that ends in a whole plane can have very different values.", "The cut breaks 25.6 W–Fe (2.64 to 2.78 Å), 23.3 W–W (2.89 to 3.04 Å), 11.6 Fe–Fe (2.37 to 2.54 Å) and 4.7 W–C (2.15 Å) bonds per nm², for the two new faces together.", "The slab's two sides differ, so its energy and stress are their means, and any pair of numbers is in the order of the terminations.", "The slab is bare and stoichiometric. A learned potential (PET-OMat) chose its cut and starting positions, from which r²SCAN relaxed it, with its middle held. A reconstruction may have been missed, and no other thickness was tried.", "The values leave out spin–orbit coupling.", "The remaining notes are on the crystal's structure and ground state.", "r²SCAN puts the magnetic metals Cr, Fe and Co too low in energy beside many of their compounds, so one that has been made can seem unstable, most of all where that element is among its competing phases.", "r²SCAN can give a metal moments that are too large, or that the real one lacks, and can choose the wrong order."], "values": {"mean_surface_energy_J_per_m2": 3.23, "work_function_eV": [4.37, 4.16], "mean_tensile_surface_stress_averaged_over_directions_N_per_m": 2.8, "outer_atoms_move_out_from_slab_middle_A": [{"Fe": 0.12}, {"Fe": 0.0}], "moment_within_spheres_of_topmost_atoms_μB": [{"Fe": 3.06}, {"Fe": 3.06}], "their_moment_within_spheres_in_the_crystal_μB": [{"Fe": 2.59}, {"Fe": 2.59}]}, "structure": {"origin_choice": 2, "cell": {"a": 11.018}, "sites": [["W", "48f", 0.4301, 0.125, 0.125], ["Fe", "16c", 0, 0, 0], ["Fe", "32e", 0.2065, 0.2065, 0.2065], ["C", "8b", 0.375, 0.375, 0.375]], "relaxed_in": "r²SCAN", "starting_structure": "a measured one from the Crystallography Open Database", "slab": {"atoms": 78, "thickness_A": 11.7, "surface_cell": {"a": 7.79, "b": 11.02, "gamma": 90.0}}}, "ground_state": {"method": "r²SCAN", "program": "dft", "energy_above_hull_meV_per_atom": 76, "magnetic_order": "ferromagnetic"}, "notes_on_the_results": {"notes": ["Another cut of this face gives 3.2 J/m², as the mean of its two sides."]}, "run_times": {"this_property": ["The learned potential PET-OMat, first guess at the structure, which DFT may not use (26 atoms): 7 s on 4 vCPUs (Intel Xeon).", "The learned potential PET-OMat, screening and relaxations of candidate slabs, 3 runs (at most 96 atoms): from 35 s (1 face) to 66 s (3 faces) on 16 vCPUs, summing to 2.6 min.", "r²SCAN relaxation in a fixed cell, 6 runs (spin-polarised, cell with vacuum): from 1.7 min (52 atoms, 25 k-points, 7 steps) to 6.5 min (78 atoms, 20 k-points, 7 steps) on 16 vCPUs, summing to 23 min.", "r²SCAN single point, 9 runs (spin-polarised): from 81 s (26 atoms, 539 k-points) to 5.5 min (26 atoms, 595 k-points) on 16 vCPUs, summing to 26 min.", "Together these used 14 vCPU-hours.", "These runs were for 6 cuts of its faces together."]}}